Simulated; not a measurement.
{"formula": "SrWON2", "space_group": "P1", "property": "point defect", "of": {"defect": "N vacancy", "site": ["N", "1a", 0.2609, 0.7146, 0.7431]}, "method": {"name": "r²SCAN supercell at one k-point, searched from several starting structures in PBEsol, corrected for its size, and set against HSE06's band edges", "program": "VASP 6.6.1, with our DFT code for the band edges and the permittivity, and pydefect 0.10.1 for the correction", "known_error": "Seven anion vacancies' levels were 0.6 eV from measured ones on average; formation energies were 0.5 eV off for Schottky and Frenkel pairs, nearly all in halides, and a like calculation of neutral oxygen vacancies was 0.8 eV off."}, "caution": "Some of these results are doubtful; see the notes after them.", "values": {"host_band_gap_eV": 1.41, "stable_charges": [3, 2, 1, 0], "further_charges_may_be_stable": true, "transition_levels": [{"charges": "+3/+2", "above_valence_band_eV": 1.0, "below_conduction_band_eV": 0.4}, {"charges": "+2/+1", "above_valence_band_eV": 1.02, "below_conduction_band_eV": 0.39}, {"charges": "+1/0", "above_valence_band_eV": 1.4, "below_conduction_band_eV": 0.0, "kind": "shallow donor"}], "formation_energy_with_fermi_level_at_valence_band_top_eV": {"+3": -2.23, "+2": -1.23, "+1": -0.21, "0": 1.2}, "formation_energy_with_fermi_level_in_mid_gap_eV": -0.12, "growth_for_these_energies": {"chemical_potentials_from_elements_at_0_K_eV": {"N": -0.53}, "in_equilibrium_with": ["solid W₂N₃ from the Materials Project", "solid Sr₃W₂N₆ (structure by analogy)", "solid Sr₂W₂O₃N₃ from our own calculations"]}, "unpaired_electrons": {"+3": 0, "+2": 1, "+1": 0}, "capture_of_a_carrier": {"charge_before": 2, "captures": "hole", "zero_phonon_line_eV": 1.0, "relaxation_energy_eV": 0.27, "mean_phonon_energy_meV": 52, "huang_rhys_factor": 5.2, "classical_barrier_to_nonradiative_capture_eV": 0.49, "emission_peak_if_radiative_eV": 0.73, "emission_width_at_300_K_eV": 0.32}}, "structure": {"cell": {"a": 5.613, "b": 5.664, "c": 9.802, "alpha": 74.53, "beta": 73.71, "gamma": 60.72}, "sites": [["Sr", "1a", 0, 0, 0], ["Sr", "1a", 0.2345, 0.2729, 0.2445], ["Sr", "1a", 0.4874, 0.5349, 0.4836], ["Sr", "1a", 0.7432, 0.7678, 0.7451], ["W", "1a", 0.1028, 0.1576, 0.6115], ["W", "1a", 0.386, 0.3946, 0.8575], ["W", "1a", 0.6352, 0.6164, 0.1075], ["W", "1a", 0.8409, 0.9211, 0.3731], ["O", "1a", 0.2469, 0.7507, 0.2658], ["O", "1a", 0.2693, 0.1867, 0.7797], ["O", "1a", 0.4949, 0.0039, 0.036], ["O", "1a", 0.773, 0.7159, 0.2675], ["N", "1a", 0.0091, 0.5044, 0.5214], ["N", "1a", 0.2609, 0.7146, 0.7431], ["N", "1a", 0.4762, 0.5272, 0.0013], ["N", "1a", 0.5114, 1.0057, 0.5053], ["N", "1a", 0.7396, 0.2472, 0.2466], ["N", "1a", 0.7596, 0.2258, 0.7665], ["N", "1a", 0.9836, 0.507, 1.0007], ["N", "1a", 0.9972, 0.029, 0.4967]], "relaxed_in": "r²SCAN", "starting_structure": "a calculated one from the Open Quantum Materials Database"}, "ground_state": {"method": "r²SCAN", "program": "our DFT code", "energy_above_hull_meV_per_atom": 0, "magnetic_order": "none"}, "notes_on_the_results": {"notes": ["Charges from +3 to +1 were calculated, in a supercell of 60 atoms whose images lie 9.7 Å apart. There, at one mean-value k-point, away from Γ, VASP relaxed six defect structures with PBEsol, and then, with r²SCAN, the best at each charge that the defect held. A relaxation stops, often at its first step in the second functional, once it is predicted to gain under 4 meV more in the first or 8 meV in the second, and that gain is counted. One that runs out of steps may have up to 50 meV left. The size correction (after Kumagai and Oba) uses a static permittivity of 26 to 74 by axis. Of three sites it is on the one that is lowest at a charge of +3, by 0.04 and 0.75 eV in PBEsol. Its other charges were started only there, and on another site its levels may differ. Of the eight sites that N has, only three were calculated.", "Aligned by the mean electrostatic potential, HSE06's valence-band top lies 0.45 eV below r²SCAN's, and its conduction-band bottom 0.13 eV above r²SCAN's, whose gap is 0.82 eV with the supercell's settings. These values leave out spin–orbit coupling, which narrows the ground state's gap by 0.02 eV. Unless it is said below, a deep level stays put while those edges move, so its depth changes by that edge's shift.", "The level (+1/0) is shallow: no supercell had that charge, and a hydrogen-like model with a calculated band mass of 0.61 free-electron masses binds it by under 0.01 eV.", "At a charge of +3, its nearest W (at first 1.77 Å away) moves about 0.4 Å outwards. At a charge of +2, with one unpaired electron and 39% of the atoms' spin on two W, its nearest W (at first 1.77 Å away) moves about 0.4 Å outwards. At a charge of +1, its nearest W (at first 1.77 Å away) moves about 0.35 Å outwards.", "By these energies the crystal can't form from N₂ and O₂ at 1000 K and 1 bar (−1.03 eV for N and −1.10 eV for O), so the growth that needs the least of those gases is taken, whether or not it is the best.", "At a charge of +2 the defect can capture a hole from the valence-band top, which frees 1.00 eV. The atoms then move, by 2.6 amu^½ Å in mass-weighted distance, and give 0.27 eV to phonons, so the emission peaks at 0.73 eV. Of that relaxation, 0.10 eV is the correction for the cell's size, mostly for the ions' polarisation beyond it. The motion and its forces are only those within the cell. By the forces that set off that motion, the phonons' mean energy is 52 meV, and so the Huang–Rhys factor is 5.2. That makes the band 0.28 eV wide at half its height in the cold, and 0.32 eV at 300 K. The two states' parabolas cross 0.49 eV up, which is the classical barrier to capture without light. Any error in HSE06's gap passes into these energies. Stiff modes rule the phonons' mean energy, so the Huang–Rhys factor is a lower bound. In our tests in GaN, this method's emission peaks were 0.15 to 0.9 eV too low.", "No run was made at a charge of 0, so a deeper state there isn't ruled out. No run was made at a negative charge, since the search stops where PBEsol shows no level of the defect's own for more electrons, so such a state isn't ruled out.", "With the Fermi level at the valence-band top, O on N's site and a distant vacancy of O together cost 1.0 eV less, so there this vacancy may turn into such a pair.", "With the Fermi level less than 0.74 eV above the valence-band top its energy is below zero, so it would form until it had pushed the Fermi level back.", "The charge +2 is stable by only 0.01 eV, which is within this method's error, so it may not be stable at all.", "The remaining notes are on the crystal's structure and ground state.", "At its size, the gap in r²SCAN is typically 20 to 40% too narrow, by our tests, and can be under half the real one."]}, "run_times": {"this_property": ["Our DFT code, r²SCAN single point (20 atoms, 32 k-points): 16 s on 4 vCPUs (AMD EPYC).", "Our DFT code, HSE06 single point with band energies (20 atoms, 75 k-points, bands at 1 k-point): 3.2 min on 32 vCPUs (AMD EPYC).", "Our DFT code, r²SCAN single point with band energies (20 atoms, 75 k-points, bands at 4 k-points): 12 s on 16 vCPUs (AMD EPYC).", "Our DFT code, r²SCAN DFPT Γ-point phonons, permittivity and Born charges with their ground state (20 atoms, 108 k-points, further k-points of its own for the field's response): 4.7 min on 16 vCPUs (AMD EPYC).", "pydefect, finite-size charge corrections, 12 runs: 2 to 3 s each on 4 vCPUs, summing to 28 s.", "Its runs, timed or not, include those on the perfect crystal, and any on an element, but not those behind its hull of competing phases."]}}